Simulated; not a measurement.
{"formula": "MgGa2O4", "space_group": "P4_122", "property": "electric field gradients and quadrupole couplings", "method": {"name": "r²SCAN", "program": "dft", "known_error": "In our tests on 74 crystals, 83 quadrupole couplings of various elements lay typically 10% from the measured ones, and within 25% four times in five, though small ones can be far off."}, "notes": ["The gradients are for atoms at rest. Vzz is the tensor's principal value of largest size. A coupling is the size of eQVzz/h, for the isotope's tabulated quadrupole moment Q (Stone, IAEA, INDC(NDS)-0833, 2021). A site's number counts its element's sites in the structure's order.", "The remaining notes are on the crystal's structure and ground state.", "The gap in r²SCAN is typically 20 to 30% too narrow, by our tests."], "caution": "Some of these results are doubtful; see the notes after them.", "values": {"sites": {"Mg": {"Vzz_1e21_V_per_m2": -0.21, "asymmetry": 0.8, "isotope": "25Mg", "quadrupole_coupling_size_MHz": 0.989, "highest_NQR_line_MHz": 0.27}, "Ga1": {"Vzz_1e21_V_per_m2": -0.77, "asymmetry": 0.78, "Vzz_axis": "at right angles to c", "isotope": "69Ga", "quadrupole_coupling_size_MHz": 3.17, "highest_NQR_line_MHz": 1.74}, "Ga2": {"Vzz_1e21_V_per_m2": -1.91, "asymmetry": 0.87, "Vzz_axis": "at 35° to its shortest bond (to O)", "isotope": "69Ga", "quadrupole_coupling_size_MHz": 7.92, "highest_NQR_line_MHz": 4.43}, "O1": {"Vzz_1e21_V_per_m2": 8.02, "asymmetry": 0.49, "isotope": "17O", "quadrupole_coupling_size_MHz": 4.97, "highest_NQR_line_MHz": 1.43}, "O2": {"Vzz_1e21_V_per_m2": 6.71, "asymmetry": 0.85, "isotope": "17O", "quadrupole_coupling_size_MHz": 4.15, "highest_NQR_line_MHz": 1.13}}}, "structure": {"cell": {"a": 5.849, "c": 8.264}, "sites": [["Mg", "4a", 0, 0.2448, 0], ["Ga", "4b", 0.5, 0.2427, 0], ["Ga", "4c", 0.2533, 0.2533, 0.375], ["O", "8d", 0.0106, 0.2579, 0.751], ["O", "8d", 0.258, 0.4865, 0.9899]], "relaxed_in": "r²SCAN", "starting_structure": "a calculated one from the Open Quantum Materials Database"}, "ground_state": {"method": "r²SCAN", "program": "dft", "energy_above_hull_meV_per_atom": 0, "magnetic_order": "none"}, "notes_on_the_results": {"notes": ["By Löwdin's projections, Ga1's p orbital along the axis of Vzz holds 0.44 electrons, and the two across it 0.45 each on average; Ga2's p orbital along the axis of Vzz holds 0.42 electrons, and the two across it 0.42 each on average. These counts move charge from anions to cations, so they compare only between sites with like neighbours, and to about 0.03 electron. In our tests an imbalance of under 0.2 electron followed the gradient poorly.", "Where the asymmetry is near 1, Vzz's sign and axis say little."]}, "run_times": {"this_property": ["r²SCAN single point with electric field gradients (28 atoms, 150 k-points): 21 s on 4 vCPUs (AMD EPYC).", "r²SCAN single point (28 atoms, 150 k-points): 43 s on 4 vCPUs (AMD EPYC).", "Together these used 4.3 vCPU-minutes."]}}